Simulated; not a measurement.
{"formula": "CrTi6S12", "space_group": "C2/m", "property": "relaxed structure and formation energy", "method": {"name": "r²SCAN", "program": "dft", "known_error": "On magnetic metals in our tests, it missed measured formation enthalpies by 0.08 eV per atom and volumes by 2% on average. Its competing phases and elements may have used any of our builds. Put on one zero, their energies agreed within 0.13 meV per atom in nine of ten, but about one magnetic run in fifty ended in another state."}, "notes": ["A learned potential took the relaxation's first steps, and DFT finished it. No distortion of lower symmetry was looked for, except any that an order of spins or orbitals brings, so the crystal may be unstable against one.", "The hull is built from a list of measured and predicted phases of these elements, in the same method. Most of those were relaxed by a learned potential and then loosely by DFT, which in a few left the potential's cell as it was.", "In our tests the cohesive energies of 22 transition metals missed by 0.4 eV per atom on average, and a compound carries its elements' errors in proportion.", "The states at the Fermi level are averaged over about 0.1 eV.", "A label such as Ti1 counts that element's sites, in the structure's order.", "Our list of phases has no other structure of this formula, so none was compared.", "Without a U, r²SCAN can turn an insulating sulfide or selenide with moments into a metal, as r²SCAN did GaV₄S₈ in our tests, though most such metals had no gap in HSE06 either.", "r²SCAN can give a metal moments that are too large, or that the real one lacks, and can choose the wrong order."], "structure": {"cell": {"a": 13.044, "b": 10.237, "c": 5.919, "beta": 116.67}, "sites": [["Cr", "2a", 0, 0, 0], ["Ti", "4i", 0.2627, 0, 0.2651], ["Ti", "8j", 0.249, 0.3329, 0.2534], ["S", "4i", 0.1278, 0, 0.4544], ["S", "4i", 0.3719, 0, 0.0315], ["S", "8j", 0.1256, 0.3308, 0.459], ["S", "8j", 0.1287, 0.1641, 0.9648]], "relaxed_in": "r²SCAN", "before_relaxation": {"source": "a guess, made by putting other elements into another crystal's structure, and relaxing or resizing it with learned potentials", "space_group": "C2/m", "cell": {"a": 12.997, "b": 10.203, "c": 5.901, "beta": 116.77}, "sites": [["Cr", "2a", 0, 0, 0], ["Ti", "4i", 0.2623, 0, 0.2627], ["Ti", "8j", 0.2495, 0.333, 0.2548], ["S", "4i", 0.1269, 0, 0.4553], ["S", "4i", 0.3728, 0, 0.0323], ["S", "8j", 0.1248, 0.331, 0.4573], ["S", "8j", 0.1283, 0.1647, 0.9635]]}}, "values": {"formation_energy_eV_per_atom": -1.498, "energy_above_hull_meV_per_atom": 1, "cohesive_energy_eV_per_atom": 5.03, "band_gap_eV": 0.0, "states_at_fermi_level_per_eV_per_atom": 0.36, "unenhanced_sommerfeld_coefficient_mJ_per_K2_per_mol_of_atoms": 0.85, "density_g_per_cm3": 3.4, "volume_Å3_per_atom": 18.59, "magnetic_order": "antiferromagnetic", "kind_of_order_is_decided_in_this_method": true, "net_moment_μB_per_formula_unit": 0.0, "dimensions_of_bonding": 3, "is_polar": false, "nearest_neighbours_Å": {"Ti–S": 2.38, "Cr–S": 2.45}, "neighbours": {"Cr": "6 S at 2.45 Å and 2 Ti at 3.06 Å [CrS₆ octahedron, angles 86 to 94°]", "Ti1": "6 S at 2.38 to 2.50 Å and 1 Cr at 3.06 Å [TiS₆ octahedron, angles 84 to 94°]", "Ti2": "6 S at 2.42 to 2.46 Å [TiS₆ octahedron]", "S1 and S4": "1 Cr at 2.45 Å and 3 Ti at 2.44 to 2.50 Å", "S2 and S3": "3 Ti at 2.38 to 2.43 Å"}, "shortest_distances_of_other_pairs_Å": {"Ti–Ti": 3.37}, "lowest_mixture_of_other_formulas": [{"formula": "CrTi4S8", "space_group": "C2/m", "share_of_atoms": 0.684, "formation_energy_eV_per_atom": -1.499, "structure_is_by_analogy": true}, {"formula": "TiS2", "space_group": "P-3m1", "share_of_atoms": 0.316, "formation_energy_eV_per_atom": -1.498, "structure_is_from": "the Materials Project"}], "energy_above_that_mixture_meV_per_atom": 1}, "notes_on_the_results": {"notes": ["Through its 6 S, Cr shares faces with 2 Ti, and corners with 12 Ti. Through its 6 S, Ti1 shares a face with 1 Cr, and edges with 6 Ti. Through its 6 S, Ti2 shares edges with 6 Ti, and corners with 3 Cr.", "The formation energy is relative to antiferromagnetic bcc Cr, ω-Ti (lower in r²SCAN than its usual form) and orthorhombic S₈.", "The relaxed crystal is itself among the listed phases, one built by analogy with a form of AgTi₆S₁₂."]}, "run_times": {"relaxation_and_ground_state": ["The learned potential PET-OMat, first guess at the structure, which DFT may not use (19 atoms): 10 s on 4 vCPUs (AMD EPYC).", "r²SCAN single point (19 atoms, 32 k-points, spin-polarised): 20 s on 4 vCPUs (AMD EPYC).", "r²SCAN single point, 15 runs (spin-polarised): from 14 s (19 atoms, 144 k-points, light settings) to 1.8 min (38 atoms, 363 k-points) on 16 vCPUs (AMD EPYC), summing to 11 min.", "r²SCAN relaxation, 2 runs (spin-polarised, 6 steps): 41 s (19 atoms, 120 k-points) and 79 s (38 atoms, 60 k-points) on 16 vCPUs (AMD EPYC).", "r²SCAN single point with band energies (38 atoms, 363 k-points, bands at 106 k-points, spin-polarised): 3.9 min on 16 vCPUs (Intel Xeon).", "Together these used 4.4 vCPU-hours."]}}